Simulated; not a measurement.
{"material": "CuPd(110) on Ta-ended TaN(10−12) (tungsten carbide structure)", "family": "metal films on conducting carbides and nitrides", "design": {"metal": "CuPd(110)", "substrate": "theta-TaN(10-12):Ta"}, "interface": "CuPd(110) on Ta-ended TaN(10−12) (tungsten carbide structure)", "metal_structure": "caesium chloride", "model": "A clean film on a clean face, at 0 K. It is strained to a common cell with at least six of its atoms to a layer, and never to a smaller one or a multiple of that, even where the two lattices match, so it usually meets the face at many different sites. The work of adhesion is the work to part them, or twice the metal's surface energy if that is less. The contact angle follows from it by the Young–Dupré equation.", "method": "r²SCAN+rVV10 with PAW at 450 eV, in the DFT code. The learned potential PET-MAD searched for the face's reconstruction and the film's placing, and DFT relaxed the lowest that it found, with the ceramic's lower half held and the film's outer layers rigid. There is no dipole correction. Each material's crystal and surface energy, and an insulator's band edges, were calculated once beforehand, and aren't among this design's timed runs.", "check_against_measurements": {"summary": "The work of adhesion was compared with published wetting, mostly read at second hand (Samsonov 1980, Xiao 1996, Nicholas 1998, Frage 2002, and others). Nearly all is of liquid drops, whose works were divided by 0.78, the median ratio of the liquids' measured tensions to the calculated surface energies. Only six pairs on these crystals were scored, too few for a verdict. Changes between Ag, Cu, Co and Ni on TiN were 0.89 J/m² off, against 1.68 for predicting none. The one change of substrate was 2.7 J/m² off, against a single doubtful angle for Co on ZrN, so the least change is supported only for a change of metal. On TiN and TiC, Ag, Cu, Co and Sn came out 0.5 to 1.2 J/m² too high. Pairs that reacted in the laboratory or were disputed were left out, though some are allowed here, such as Co on TiC. The angle was not scored, and the height is unchecked. Those six are all on the rock salt structure. Two that were found later, Cu on Mo₂C and Ag on Ti₂SnC, were missed by 0.1 and 0.2 J/m². The second was calculated to wet fully, so its value is just twice silver's surface energy. The other structures are unchecked, as are films of Sb, Bi and compounds.", "properties": {"work of adhesion": {"bar": "missed, with an error in a change of 1.30 J/m² where at most 0.45 was allowed, on 4 independent changes where 8 were needed", "least_change_taken_as_resolved": "1.5 J/m²"}}}, "warnings": ["This face's ending names its highest atoms, or an ionic crystal's highest cation, which needn't make up its whole outer plane.", "The film is perfectly ordered, and none of its elements is let gather at a face. Its contact angle is only formal."], "work_of_adhesion_J_per_m2": 3.9, "work_to_part_J_per_m2": 4.07, "work_to_part_before_sides_relax_J_per_m2": 4.73, "work_to_part_by_PET_MAD_J_per_m2": 3.77, "given_back_as_sides_relax_J_per_m2": {"film": 0.43, "ceramic": 0.23}, "contact_angle_degrees": 0, "metal_surface_energy_J_per_m2": 1.95, "ceramic_surface_energy_mean_of_both_faces_J_per_m2": 3.75, "first_layer_above_highest_ceramic_atom_angstrom": 1.86, "first_layer_to_nearest_ceramic_atom": {"Cu–N": {"least_angstrom": 2.81, "mean_angstrom": 3.44, "film_atoms": 4, "film_atoms_near_the_least": 1, "near_means_within_angstrom": 0.35}, "Cu–Ta": {"least_angstrom": 2.46, "mean_angstrom": 2.69, "film_atoms": 4, "film_atoms_near_the_least": 3, "near_means_within_angstrom": 0.35}, "Pd–N": {"least_angstrom": 3.22, "mean_angstrom": 3.32, "film_atoms": 4, "film_atoms_near_the_least": 4, "near_means_within_angstrom": 0.35}, "Pd–Ta": {"least_angstrom": 2.45, "mean_angstrom": 2.61, "film_atoms": 4, "film_atoms_near_the_least": 4, "near_means_within_angstrom": 0.35}}, "in_the_top_angstrom_of_a_cell_of_the_bare_face": "1 Ta and 1 N", "area_angstrom2": 51.3, "film_principal_strains": [0.0477, -0.0163], "angle_as_laid_between_film_shortest_in_plane_bond_and_face_shortest_repeat_degrees": 33.6, "k_mesh": [4, 3, 1], "crystals": ["TaN is indexed in P-6m2, with a = 2.930 Å, c = 2.880 Å, as DFT relaxed it. It started from the Crystallography Open Database's entry 1538016, which PET-MAD relaxed first.", "CuPd is indexed in Pm-3m, with a = 2.966 Å, as DFT relaxed it. It started from the Crystallography Open Database's entry 9008813, which PET-MAD relaxed first."], "structure_relaxed_by_PET_MAD": {"cell_angstrom": [[-5.214, 2.618, 0.0], [-3.944, -7.855, 0.0], [0.0, 0.0, 27.559]], "elements": ["N", "N", "N", "Ta", "Ta", "Ta", "N", "N", "N", "Ta", "Ta", "Ta", "N", "N", "N", "Ta", "Ta", "Ta", "N", "N", "N", "Ta", "Ta", "Ta", "N", "N", "N", "Ta", "Ta", "Ta", "N", "N", "N", "Ta", "Ta", "Ta", "N", "N", "N", "Ta", "Ta", "Ta", "Pd", "Pd", "Pd", "Pd", "Cu", "Cu", "Cu", "Cu", "Pd", "Pd", "Pd", "Pd", "Cu", "Cu", "Cu", "Cu", "Pd", "Pd", "Pd", "Pd", "Cu", "Cu", "Cu", "Cu", "Pd", "Pd", "Pd", "Pd", "Cu", "Cu", "Cu", "Cu"], "positions_angstrom": [[-2.462, -3.681, 5.5], [-1.148, -1.063, 5.5], [-3.777, -6.3, 5.5], [-3.981, -4.558, 6.269], [-2.666, -1.94, 6.269], [-1.351, 0.678, 6.269], [-4.537, -1.0, 6.782], [-3.222, 1.618, 6.782], [-5.852, -3.619, 6.782], [-6.456, -1.676, 7.394], [-5.141, 0.942, 7.394], [-7.77, -4.294, 7.394], [-3.243, -3.289, 8.01], [-1.928, -0.671, 8.01], [-4.557, -5.908, 8.01], [-5.182, -3.955, 8.775], [-3.867, -1.337, 8.775], [-2.552, 1.282, 8.775], [-5.805, -0.364, 9.154], [-4.491, 2.255, 9.154], [-7.12, -2.982, 9.154], [-2.54, -3.64, 10.021], [-1.229, -1.022, 10.026], [-3.856, -6.259, 10.02], [-4.465, -2.673, 10.462], [-3.151, -0.059, 10.482], [-5.782, -5.296, 10.46], [-6.428, -3.33, 11.231], [-5.111, -0.712, 11.247], [-3.797, 1.903, 11.243], [-1.865, -2.348, 11.718], [-4.489, -7.575, 11.71], [-3.16, -4.97, 11.711], [-3.831, -3.023, 12.613], [-2.514, -0.376, 12.639], [-5.123, -5.595, 12.612], [-5.732, -2.041, 12.771], [-4.428, 0.586, 12.8], [-7.044, -4.66, 12.766], [-7.487, -2.799, 13.768], [-6.246, -0.131, 13.741], [-8.889, -5.382, 13.726], [-10.74, -3.777, 15.218], [-12.576, -7.379, 15.192], [-7.966, -4.719, 15.9], [-10.169, -9.102, 15.938], [-10.311, -6.273, 15.775], [-8.666, -2.12, 15.824], [-13.12, -4.836, 15.616], [-10.83, -1.087, 15.564], [-11.844, -5.832, 17.792], [-9.956, -1.969, 17.912], [-9.229, -7.193, 17.872], [-7.206, -3.12, 17.878], [-9.612, -4.532, 17.811], [-11.666, -8.405, 17.812], [-12.124, -3.307, 17.807], [-13.97, -7.247, 17.8], [-10.802, -3.77, 19.961], [-12.774, -7.698, 19.961], [-8.195, -5.079, 19.961], [-10.167, -9.007, 19.961], [-10.485, -6.388, 19.961], [-8.513, -2.461, 19.961], [-13.092, -5.079, 19.961], [-11.12, -1.152, 19.961], [-11.788, -5.734, 22.058], [-9.816, -1.806, 22.058], [-9.181, -7.043, 22.058], [-7.209, -3.116, 22.058], [-9.499, -4.425, 22.059], [-11.471, -8.352, 22.059], [-12.106, -3.116, 22.059], [-14.078, -7.043, 22.059]]}, "structure_relaxed_by_DFT": {"cell_angstrom": [[-5.214, 2.618, 0.0], [-3.944, -7.855, 0.0], [0.0, 0.0, 27.559]], "elements": ["N", "N", "N", "Ta", "Ta", "Ta", "N", "N", "N", "Ta", "Ta", "Ta", "N", "N", "N", "Ta", "Ta", "Ta", "N", "N", "N", "Ta", "Ta", "Ta", "N", "N", "N", "Ta", "Ta", "Ta", "N", "N", "N", "Ta", "Ta", "Ta", "N", "N", "N", "Ta", "Ta", "Ta", "Pd", "Pd", "Pd", "Pd", "Cu", "Cu", "Cu", "Cu", "Pd", "Pd", "Pd", "Pd", "Cu", "Cu", "Cu", "Cu", "Pd", "Pd", "Pd", "Pd", "Cu", "Cu", "Cu", "Cu", "Pd", "Pd", "Pd", "Pd", "Cu", "Cu", "Cu", "Cu"], "positions_angstrom": [[-2.462, -3.681, 5.5], [-1.148, -1.063, 5.5], [-3.777, -6.3, 5.5], [-3.981, -4.558, 6.269], [-2.666, -1.94, 6.269], [-1.351, 0.678, 6.269], [-4.537, -1.0, 6.782], [-3.222, 1.618, 6.782], [-5.852, -3.619, 6.782], [-6.456, -1.676, 7.394], [-5.141, 0.942, 7.394], [-7.77, -4.294, 7.394], [-3.243, -3.289, 8.01], [-1.928, -0.671, 8.01], [-4.557, -5.908, 8.01], [-5.182, -3.955, 8.775], [-3.867, -1.337, 8.775], [-2.552, 1.282, 8.775], [-5.805, -0.364, 9.154], [-4.491, 2.255, 9.154], [-7.12, -2.982, 9.154], [-2.54, -3.641, 10.014], [-1.228, -1.022, 10.019], [-3.855, -6.26, 10.013], [-4.468, -2.672, 10.444], [-3.148, -0.058, 10.466], [-5.783, -5.292, 10.444], [-6.422, -3.33, 11.215], [-5.105, -0.713, 11.229], [-3.79, 1.905, 11.228], [-1.864, -2.348, 11.708], [-4.488, -7.572, 11.702], [-3.158, -4.969, 11.708], [-3.818, -3.018, 12.611], [-2.509, -0.379, 12.641], [-5.117, -5.602, 12.611], [-5.734, -2.029, 12.755], [-4.451, 0.599, 12.789], [-7.056, -4.658, 12.75], [-7.456, -2.814, 13.739], [-6.269, -0.121, 13.707], [-8.908, -5.361, 13.697], [-10.725, -3.791, 15.233], [-12.526, -7.338, 15.187], [-7.935, -4.717, 15.85], [-10.186, -9.094, 15.89], [-10.269, -6.267, 15.75], [-8.675, -2.102, 15.757], [-13.132, -4.815, 15.555], [-10.801, -1.058, 15.532], [-11.854, -5.858, 17.705], [-9.986, -2.04, 17.813], [-9.236, -7.241, 17.803], [-7.203, -3.111, 17.794], [-9.601, -4.585, 17.75], [-11.696, -8.431, 17.74], [-12.159, -3.35, 17.753], [-13.966, -7.302, 17.709], [-10.802, -3.782, 19.863], [-12.774, -7.709, 19.863], [-8.195, -5.091, 19.863], [-10.167, -9.019, 19.863], [-10.485, -6.4, 19.863], [-8.513, -2.473, 19.863], [-13.092, -5.091, 19.863], [-11.12, -1.164, 19.863], [-11.788, -5.746, 21.96], [-9.816, -1.818, 21.96], [-9.181, -7.055, 21.96], [-7.209, -3.127, 21.96], [-9.499, -4.436, 21.96], [-11.471, -8.364, 21.96], [-12.106, -3.127, 21.96], [-14.078, -7.055, 21.96]]}, "work_of_adhesion_is_capped": "The calculated work to part is larger than the metal's own work of cohesion, so the work of adhesion is the latter. The work to part is the interface's, and a margin of under about 0.1 J/m² doesn't settle which would break first.", "run_times": ["search of a film's placings with PET-MAD (74 atoms): 75 s on 16 vCPUs (AMD EPYC).", "r²SCAN+rVV10 relaxation of a slab, 5 runs (32 to 74 atoms): 27 to 352 s each on 16 vCPUs (AMD EPYC, Intel Xeon)."]}